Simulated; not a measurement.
{"formula": "Sr2CuPdO4", "space_group": "P4/mmm", "property": "band gap", "method": {"name": "HSE06, without phonons or spin–orbit coupling", "program": "dft", "known_error": "In our tests on nine magnetic oxides of copper, HSE06's gap was always wider than the measured one, by 1.4 eV on average."}, "notes": ["Whether the gap is direct is judged in the zone of the magnetic cell, which is 4 times as large as the crystal's primitive cell and folds its bands.", "The remaining notes are on the crystal's structure and ground state.", "r²SCAN binds monovalent Cu in oxides too weakly against divalent Cu and the metal, by about 0.1 eV for each Cu atom in our test against measurement. So it makes Cu₂O unstable against CuO and Cu, though the real one is stable.", "Without a U, r²SCAN can turn an insulating oxide or halide with moments into a metal.", "r²SCAN can give a metal moments that are too large, or that the real one lacks, and can choose the wrong order."], "values": {"band_gap_eV": 1.78, "gap_type": "indirect", "least_direct_gap_eV": 1.9, "sizes_of_the_largest_moments_within_atomic_spheres_μB": {"Cu": 0.68}}, "structure": {"cell": {"a": 5.622, "c": 3.443}, "sites": [["Sr", "2e", 0, 0.5, 0.5], ["Cu", "1a", 0, 0, 0], ["Pd", "1c", 0.5, 0.5, 0], ["O", "4j", 0.2423, 0.2423, 0]], "relaxed_in": "r²SCAN", "starting_structure": "a calculated one, made by putting other elements into a structure from the Materials Project or the Crystallography Open Database and relaxing it with the learned potential PET-OMat"}, "ground_state": {"method": "r²SCAN", "program": "dft", "energy_above_hull_meV_per_atom": 39, "band_gap_eV": 0.0, "magnetic_order": "antiferromagnetic"}, "notes_on_the_results": {"notes": ["The structure was relaxed as a metal's, since r²SCAN leaves it no gap."]}, "run_times": {"this_property": ["HSE06 single point with band energies, 2 runs (32 atoms, 45 k-points, spin-polarised): 1.9 min (bands at 5 k-points) and 1.9 min (bands at 7 k-points) on 32 vCPUs (AMD EPYC)."]}}